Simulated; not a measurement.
{"formula": "RbOsV2O8", "space_group": "P-1", "property": "orbital make-up of the electronic states", "method": {"name": "r²SCAN, with Löwdin's projections of the states", "program": "our DFT code", "known_error": "In our tests on 61 crystals, our DFT code and VASP agreed within 0.05 eV on a centre and 1 point on a share nine times in ten, but another choice of orbitals often changes a share by 10 to 60% of itself, and typically moves a centre by 0.1 eV, or by 0.3 for an early metal's d and 0.7 for a metal's p."}, "notes": ["Our DFT code projects the states on free atoms' orbitals, made orthogonal by Löwdin's method, and our own script averages over energy, so counts and shares are approximate.", "A shell's centre is the mean energy of the middle 80% of its filled states, over all its element's atoms, and its marks are the means around their 10% and 90% points. Its count includes its share of the bonds, so a formally empty shell has one too.", "What a shell has below the lowest energy that is counted, as in the 2s bands of N, O and F, is left out, so its count can be short.", "Energies are from the valence-band top, and states are counted down to −12 eV, or −17 for Rb 4p. A shell may have gaps between its marks, so its centre is a mean and needn't be a level. Weight in a distant band can pull a mark far out, and the centre too.", "The shares of the highest filled and the lowest empty state are means over any states that are degenerate with them. Those within 0.3 eV can differ, since a flatter band nearby can outweigh that state.", "The rest of the states lies in shells that aren't named, such as most elements' outer s, or in no orbital, as between the atoms. Most metals' empty p shells aren't projected on, so their neighbours' counts and shares take in part of that weight.", "These states are calculated without spin–orbit coupling, which would split Os 5d and Rb 4p.", "The remaining notes are on the crystal's structure and ground state.", "The crystal's structure is within 0.1 Å of space group C2/m.", "The magnetic orders were compared without spin–orbit coupling, which is strong on Os, and can change which is lowest.", "r²SCAN can choose the wrong magnetic order, or give one to a crystal that really has none."], "caution": "The crystal's structure or ground state is in some doubt; see the notes after the results.", "values": {"filled_shells": {"Rb 4p": {"electrons_per_atom": 6.0, "centre_eV": -9.17, "lower_mark_eV": -9.2, "upper_mark_eV": -9.1}, "Os 5d": {"electrons_per_atom": 5.1, "centre_eV": -4.59, "lower_mark_eV": -7.1, "upper_mark_eV": -0.2}, "V 3d": {"electrons_per_atom": 3.0, "centre_eV": -4.05, "lower_mark_eV": -6.3, "upper_mark_eV": -2.2}, "O 2p": {"electrons_per_atom": 4.8, "centre_eV": -3.45, "lower_mark_eV": -6.2, "upper_mark_eV": -1.6}}, "shares_within_0.3_eV_of_the_valence_band_top_percent": {"O 2p": 48, "Os 5d": 43, "V 3d": 7, "the rest": 3}, "shares_within_0.3_eV_of_the_conduction_band_bottom_percent": {"Os 5d": 51, "V 3d": 27, "O 2p": 20, "the rest": 3}, "shares_of_the_highest_filled_state_percent": {"O 2p": 49, "Os 5d": 42, "V 3d": 6, "the rest": 3}, "shares_of_the_lowest_empty_state_percent": {"Os 5d": 52, "V 3d": 30, "O 2p": 16, "the rest": 2}}, "structure": {"cell": {"a": 5.257, "b": 5.269, "c": 8.04, "alpha": 86.67, "beta": 86.69, "gamma": 64.24}, "sites": [["Rb", "1a", 0, 0, 0], ["Os", "1b", 0, 0, 0.5], ["V", "2i", 0.3665, 0.3686, 0.3026], ["O", "2i", 0.2119, 0.2138, 0.4441], ["O", "2i", 0.2195, 0.7343, 0.3329], ["O", "2i", 0.2665, 0.7885, 0.6683], ["O", "2i", 0.3175, 0.3234, 0.1123]], "relaxed_in": "r²SCAN", "starting_structure": "a calculated one from the Alexandria database"}, "ground_state": {"method": "r²SCAN", "program": "our DFT code", "energy_above_hull_meV_per_atom": 4, "magnetic_order": "antiferromagnetic"}, "notes_on_the_results": {"notes": ["The highest energy at which Rb 4p holds most of the states is −9.11 eV, and the next band begins 1.80 eV above that.", "The remaining notes are on the crystal's structure and ground state.", "The crystal's relaxation began in space group P-3m1 with 12 atoms in the primitive cell, and didn't keep that symmetry.", "Without a U, the gap in r²SCAN of a compound with moments on an open d shell can be several times too narrow."]}, "run_times": {"this_property": ["Our DFT code, r²SCAN single point with density of states (24 atoms, 96 k-points, 539-point k-mesh for the density of states, spin-polarised): 2.4 min on 16 vCPUs (Intel Xeon)."]}}